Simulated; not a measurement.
{"formula": "AgIr3O9", "space_group": "P2_1/m", "property": "orbital make-up of the electronic states", "method": {"name": "r²SCAN, with Löwdin's projections of the states", "program": "our DFT code", "known_error": "In our tests on 61 crystals, our DFT code and VASP agreed within 0.05 eV on a centre and 1 point on a share nine times in ten, but another choice of orbitals often changes a share by 10 to 60% of itself, and typically moves a centre by 0.1 eV, or by 0.3 for an early metal's d and 0.7 for a metal's p."}, "notes": ["Our DFT code projects the states on free atoms' orbitals, made orthogonal by Löwdin's method, and our own script averages over energy, so counts and shares are approximate.", "A shell's centre is the mean energy of the middle 80% of its filled states, over all its element's atoms, and its marks are the means around their 10% and 90% points. Its count includes its share of the bonds, so a formally empty shell has one too.", "What a shell has below the lowest energy that is counted, as in the 2s bands of N, O and F, is left out, so its count can be short.", "Energies are from the Fermi level, and states are counted down to −12 eV. A shell may have gaps between its marks, so its centre is a mean and needn't be a level. Weight in a distant band can pull a mark far out, and the centre too.", "Densities of states are of both spins, and are converged to about 5%, except beside narrow peaks and in dips. Those at the Fermi level are averaged over about 0.1 eV, so beside a steep edge they take in its tail.", "The rest of the states lies in shells that aren't named, such as most elements' outer s, or in no orbital, as between the atoms. Most metals' empty p shells aren't projected on, so their neighbours' counts and shares take in part of that weight.", "These states are calculated without spin–orbit coupling, which would split Ir 5d.", "The remaining notes are on the crystal's structure and ground state.", "Without a U, r²SCAN can turn an insulating oxide or halide with moments into a metal.", "The magnetic orders were compared without spin–orbit coupling, which is strong on Ir, and can change which is lowest.", "r²SCAN can give a metal moments that are too large, or that the real one lacks, and can choose the wrong order."], "structure": {"cell": {"a": 5.209, "b": 7.216, "c": 7.979, "beta": 92.69}, "sites": [["Ag", "2e", 0.0182, 0.25, 0.4672], ["Ir", "2a", 0, 0, 0], ["Ir", "4f", 0.4722, 0.0004, 0.6945], ["O", "2e", 0.1248, 0.25, 0.9829], ["O", "2e", 0.3465, 0.25, 0.6794], ["O", "2e", 0.3975, 0.25, 0.3047], ["O", "4f", 0.1624, 0.5675, 0.7952], ["O", "4f", 0.2717, 0.5382, 0.4785], ["O", "4f", 0.3173, 0.5597, 0.1162]], "relaxed_in": "r²SCAN", "starting_structure": "a calculated one from the Alexandria database"}, "values": {"filled_shells": {"Ag 4d": {"electrons_per_atom": 9.6, "centre_eV": -2.42, "lower_mark_eV": -4.6, "upper_mark_eV": -1.0}, "Ir 5d": {"electrons_per_atom": 6.3, "centre_eV": -4.73, "lower_mark_eV": -8.2, "upper_mark_eV": -0.5}, "O 2p": {"electrons_per_atom": 4.8, "centre_eV": -4.33, "lower_mark_eV": -7.8, "upper_mark_eV": -1.1}}, "states_at_the_fermi_level_per_eV_per_atom": 0.56, "mean_states_per_eV_per_atom_in_ranges_from_the_fermi_level": {"−1.5 to 0 eV": 0.64, "−0.3 to 0 eV": 0.62, "0 to 0.3 eV": 0.51, "0 to 1.5 eV": 0.41}, "shares_at_the_fermi_level_percent": {"O 2p": 49, "Ir 5d": 40, "Ag 4d": 7, "the rest": 3}, "states_at_the_fermi_level_per_eV_per_atom_of_its_element": {"Ag 4d": 0.52, "Ir 5d": 0.98, "O 2p": 0.4}}, "ground_state": {"method": "r²SCAN", "program": "our DFT code", "energy_above_hull_meV_per_atom": 95, "magnetic_order": "antiferromagnetic"}, "notes_on_the_results": {"notes": ["Within 1.5 eV of the Fermi level the density of states, per eV and atom and averaged over about 0.1 eV, is highest (0.77) at +0.65 eV. Within 1.5 eV of the Fermi level it is lowest (0.000) at the upper end of that range.", "The remaining notes are on the crystal's structure and ground state.", "Spin–orbit coupling takes the ground state's largest spin moment from 0.40 to 0.13 μB."]}, "run_times": {"this_property": ["Our DFT code, r²SCAN single point with density of states (26 atoms, 175 k-points, 1,053-point k-mesh for the density of states, spin-polarised): 9.5 min on 16 vCPUs (Intel Xeon)."]}}